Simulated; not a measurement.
{"material": "amorphous SiO₂/largely crystalline HfO₂ with an oxide layer of 50% Ce and 50% Li", "family": "dipole layers between amorphous silica and largely crystalline hafnia", "design": {"dopant": "Li", "codopant": "Ce", "share": 50}, "added_cations_1e14_per_cm2": {"Ce": 3.63, "Li": 3.63}, "method": "Learned potentials made this structure. NEP89 quenched the two films, and PET-MAD relaxed them, and then, with every mass set to 25 u, melted the middle of the stack at 5000 K, held it at 3200 K for 4.5 ps, cooled it to 1400 K in 9 ps and then to 100 K, and relaxed it. r²SCAN at 500 eV (PAW, Γ point, dipole correction) then relaxed it for up to 12 steps, towards 0.12 eV/Å. Atoms tagged 0 stayed where the potentials put them, and those tagged 2 moved as one body. The undoped stacks' and crystalline oxides' values were calculated beforehand in the DFT code, with the same PAW files. A threshold shift is the vacuum step of a blank, which is the same stack with a layer of HfO₂, less this stack's.", "check_against_measurements": "This method missed its check: for six elements, differences between mean shifts were 0.32 V off, where 0.25 was allowed and predicting no change gives 0.44. That supports a large change's direction, and not its size. The other quantities are unchecked. No measured shift was compared for Ce. No measured shift was compared for Li.", "limits": "There is no silicon channel, gate metal or fixed charge, and the layer was put at the interface by hand. The potentials have no explicit long-range electrostatics. PET-MAD's energies favour large dipoles more than r²SCAN's do, so it probably exaggerates differences between layers. The slab's free faces can set its gap. The melt's height is fixed by an assumed volume for each oxide, which the added thickness mostly repeats.", "note": "This is one small glass. Its step scatters from glass to glass by 0.6 to 1.2 V, depending on the layer, so only the mean of many is a prediction. A state's shares are as the DFT code divides it among the atoms, and another division would give other shares.", "zero_of_the_shifts": "The blank only adds HfO₂ to HfO₂, which should shift nothing, yet its vacuum step lies 0.26 ± 0.05 V from that of the stack with no layer, for an unknown cause. So the zero of these shifts is unsure by about that much, and those from the blank were mostly more negative than the measured ones.", "threshold_shift_of_all_cells_V": {"mean": -0.729, "standard_error": 0.064, "cells": 121, "mean_from_the_stack_with_no_layer": -0.467}, "r2SCAN": {"vacuum_step_hafnia_less_silica_eV": -1.187, "slab_gap_eV": 1.043, "highest_filled_state_shares": {"O": 0.94, "Si": 0.03, "Hf": 0.02, "Ce": 0.01, "Li": 0.0}, "lowest_empty_state_shares": {"O": 0.05, "Si": 0.0, "Hf": 0.0, "Ce": 0.95, "Li": 0.0}, "threshold_shift_V": -0.089, "largest_force_left_eV_per_angstrom": 1.036, "dopants": {"Ce": {"effective_coordination_number": 4.48, "oxygen_bond_angstrom": 2.23, "share_of_its_oxygens_on_Si": 0.1, "share_of_its_oxygens_on_Hf": 0.9}, "Li": {"effective_coordination_number": 3.24, "oxygen_bond_angstrom": 1.955, "share_of_its_oxygens_on_Si": 0.69, "share_of_its_oxygens_on_Hf": 0.62}}, "Si_O_Si_bridges": 44, "oxygens_on_one_Si": 9, "O_O_bonds": 0}, "structure_from_the_learned_potentials": {"cell_angstrom": [10.5, 10.5, 29.0], "elements": "O O O O O O Si O Si Si Si O O O O O Si Si Si O O O O O O Si Si Si O O O Si O O O O Si O O O O Si O O O O Si Si O O Si Si O O Si O O O O O Si Si Si Si O O O Si O O O Si O O Hf O O Hf Hf Hf O O O Hf O O O O Hf O O O Hf O O Hf O O O O Hf O Hf O O Hf O O O O O O Hf Hf Hf O Hf Hf O O O Hf Hf O Hf O O O Hf O Hf O O O O O O O O Hf Hf O O Hf Ce Li Li O O O Ce Li O O O O O Ce Ce O Li O", "tags": "010001100100101110101101100111011110100001101111011100001100000110101010222211121121122122122121222111221222211122111111122211121211212121222211111111111111111111", "positions_angstrom": [[2.609, 7.785, 8.496], [10.142, 5.633, 11.803], [5.663, 5.964, 8.713], [4.306, 8.141, 6.548], [8.296, 1.01, 6.385], [8.432, 9.355, 12.083], [9.074, 0.308, 12.32], [8.242, 5.737, 7.708], [5.286, 4.387, 8.647], [9.538, 4.138, 11.913], [10.488, 8.053, 6.662], [6.395, 3.799, 7.638], [2.464, 0.045, 11.849], [2.153, 3.563, 5.928], [5.249, 3.714, 10.103], [1.263, 9.796, 9.56], [3.814, 0.886, 11.782], [8.825, 5.439, 6.222], [1.277, 8.211, 9.28], [3.838, 4.085, 7.985], [4.706, 0.211, 13.033], [3.477, 2.5, 11.818], [0.274, 1.742, 6.218], [7.946, 4.096, 12.125], [4.851, 0.814, 10.511], [6.728, 1.001, 6.715], [0.624, 3.317, 6.462], [7.011, 7.297, 13.984], [7.638, 7.253, 9.973], [9.78, 0.688, 10.876], [6.477, 1.127, 8.343], [5.842, 0.077, 9.506], [7.441, 7.178, 12.455], [7.208, 9.876, 10.013], [8.007, 1.505, 12.712], [6.797, 8.0, 7.732], [0.766, 3.513, 9.616], [1.538, 8.068, 6.144], [9.853, 0.628, 8.412], [2.889, 5.972, 6.473], [6.051, 10.086, 6.291], [1.172, 5.932, 11.376], [1.32, 1.97, 9.72], [4.785, 4.361, 5.568], [3.581, 10.296, 15.877], [1.602, 4.749, 10.288], [5.082, 9.128, 12.991], [0.405, 0.638, 9.719], [9.567, 6.902, 5.924], [5.746, 8.754, 11.558], [7.265, 2.938, 13.054], [7.335, 8.383, 11.208], [9.976, 4.324, 5.892], [4.895, 9.647, 8.612], [7.15, 6.618, 8.525], [6.222, 2.207, 5.731], [2.076, 6.089, 12.656], [1.247, 7.442, 10.697], [7.487, 4.775, 5.459], [0.604, 3.731, 8.016], [3.409, 4.463, 6.451], [5.507, 8.925, 7.294], [6.265, 3.812, 6.017], [4.691, 3.601, 11.642], [5.937, 6.132, 14.412], [0.049, 7.833, 8.314], [9.854, 3.48, 10.428], [2.859, 7.511, 6.912], [1.912, 8.309, 17.578], [9.984, 9.557, 6.313], [6.205, 8.788, 14.172], [9.77, 0.587, 6.805], [8.877, 3.56, 21.527], [1.884, 8.811, 21.534], [7.128, 10.225, 22.012], [3.628, 1.165, 23.541], [0.219, 0.041, 19.916], [0.309, 9.62, 18.011], [2.054, 1.421, 19.544], [5.379, 2.312, 23.115], [8.39, 0.985, 15.459], [7.254, 10.43, 19.981], [3.633, 8.856, 23.492], [10.194, 4.152, 18.167], [8.87, 5.694, 17.853], [1.881, 6.09, 21.724], [7.13, 6.416, 23.536], [7.157, 5.248, 19.961], [7.129, 4.975, 22.011], [1.88, 3.562, 21.53], [5.461, 2.624, 16.565], [5.383, 3.558, 21.528], [3.629, 10.224, 22.016], [4.438, 5.051, 12.224], [8.879, 8.809, 21.53], [8.833, 1.268, 19.523], [0.131, 6.416, 23.539], [5.378, 0.838, 21.727], [7.13, 1.166, 23.537], [8.979, 0.115, 17.946], [10.065, 2.119, 14.736], [1.194, 5.362, 17.66], [8.879, 2.313, 23.112], [3.631, 3.607, 23.486], [3.657, 5.422, 19.886], [1.882, 7.56, 23.116], [1.88, 0.839, 21.726], [0.129, 1.167, 23.539], [3.632, 6.414, 23.537], [9.79, 3.227, 16.43], [1.675, 0.657, 17.759], [5.42, 0.871, 18.448], [0.13, 10.226, 22.015], [3.63, 4.975, 22.011], [5.548, 2.757, 18.528], [10.184, 0.389, 13.478], [3.825, 8.509, 16.775], [3.698, 6.092, 13.784], [9.993, 9.033, 16.256], [3.379, 2.604, 18.593], [7.248, 3.414, 14.62], [5.38, 7.562, 23.112], [1.88, 2.312, 23.114], [0.129, 8.857, 23.49], [5.471, 6.183, 19.283], [5.6, 4.981, 17.677], [10.243, 7.868, 18.939], [8.88, 0.836, 21.724], [5.724, 4.459, 15.647], [5.378, 8.81, 21.528], [8.676, 6.716, 19.581], [6.905, 7.723, 19.318], [5.38, 6.087, 21.722], [3.522, 10.431, 19.921], [7.127, 8.858, 23.487], [0.102, 2.502, 19.273], [7.13, 3.609, 23.489], [4.243, 7.804, 18.76], [0.127, 3.608, 23.486], [0.13, 4.976, 22.012], [8.88, 7.562, 23.116], [8.881, 6.088, 21.725], [10.487, 5.386, 19.945], [5.538, 9.57, 19.242], [10.261, 6.802, 16.128], [1.533, 0.508, 13.379], [8.276, 0.827, 9.486], [3.963, 4.308, 14.946], [5.776, 2.802, 12.538], [1.49, 1.754, 14.985], [3.186, 1.729, 16.264], [7.928, 2.469, 16.582], [7.643, 2.625, 18.643], [3.656, 7.007, 15.651], [8.132, 7.455, 15.15], [0.657, 5.987, 14.803], [10.166, 3.317, 13.163], [1.883, 6.683, 19.253], [7.806, 9.668, 16.096], [5.836, 9.121, 17.21], [2.423, 8.645, 12.01], [3.844, 8.105, 13.161]]}, "structure_after_r2SCAN": {"cell_angstrom": [10.5, 10.5, 29.0], "elements": "O O O O O O Si O Si Si Si O O O O O Si Si Si O O O O O O Si Si Si O O O Si O O O O Si O O O O Si O O O O Si Si O O Si Si O O Si O O O O O Si Si Si Si O O O Si O O O Si O O Hf O O Hf Hf Hf O O O Hf O O O O Hf O O O Hf O O Hf O O O O Hf O Hf O O Hf O O O O O O Hf Hf Hf O Hf Hf O O O Hf Hf O Hf O O O Hf O Hf O O O O O O O O Hf Hf O O Hf Ce Li Li O O O Ce Li O O O O O Ce Ce O Li O", "tags": "010001100100101110101101100111011110100001101111011100001100000110101010222211121121122122122121222111221222211122111111122211121211212121222211111111111111111111", "positions_angstrom": [[2.609, 7.785, 8.496], [10.68, 5.478, 12.158], [5.663, 5.964, 8.713], [4.306, 8.141, 6.548], [8.296, 1.01, 6.385], [8.556, 9.321, 12.01], [9.331, 0.183, 12.293], [8.242, 5.737, 7.708], [5.286, 4.387, 8.647], [10.006, 4.003, 12.057], [10.488, 8.053, 6.662], [6.395, 3.799, 7.638], [2.987, -0.384, 11.982], [2.153, 3.563, 5.928], [5.285, 3.626, 10.075], [1.313, 9.798, 9.566], [4.213, 0.619, 11.979], [8.825, 5.439, 6.222], [1.275, 8.208, 9.281], [3.838, 4.085, 7.985], [5.164, 0.021, 13.251], [3.85, 2.224, 12.065], [0.274, 1.742, 6.218], [8.458, 4.059, 12.438], [5.144, 0.695, 10.648], [6.728, 1.001, 6.715], [0.624, 3.317, 6.462], [7.517, 6.953, 13.845], [7.715, 7.2, 9.927], [9.887, 0.705, 10.839], [6.477, 1.127, 8.343], [5.938, 0.006, 9.477], [7.844, 7.035, 12.3], [7.265, 9.735, 9.969], [8.424, 1.419, 12.875], [6.797, 8.0, 7.732], [0.925, 3.523, 9.584], [1.538, 8.068, 6.144], [9.853, 0.628, 8.412], [2.889, 5.972, 6.473], [6.051, 10.086, 6.291], [1.501, 5.945, 11.325], [1.433, 1.954, 9.65], [4.785, 4.361, 5.568], [4.371, 9.854, 15.834], [1.818, 4.743, 10.212], [5.482, 8.901, 13.267], [0.476, 0.652, 9.651], [9.567, 6.902, 5.924], [5.917, 8.537, 11.738], [7.64, 2.84, 13.132], [7.489, 8.289, 11.183], [9.976, 4.324, 5.892], [4.895, 9.647, 8.612], [7.15, 6.618, 8.525], [6.222, 2.207, 5.731], [2.67, 6.342, 12.304], [1.146, 7.384, 10.634], [7.487, 4.775, 5.459], [0.604, 3.731, 8.016], [3.409, 4.463, 6.451], [5.507, 8.925, 7.294], [6.265, 3.812, 6.017], [4.968, 3.38, 11.668], [6.525, 5.741, 14.218], [0.049, 7.833, 8.314], [10.081, 3.533, 10.488], [2.859, 7.511, 6.912], [2.746, 7.813, 17.357], [9.984, 9.557, 6.313], [6.768, 8.467, 14.237], [9.77, 0.587, 6.805], [9.65, 3.062, 21.306], [2.657, 8.313, 21.313], [7.9, 9.726, 21.791], [4.4, 0.667, 23.32], [0.99, -0.437, 19.702], [1.129, 9.078, 17.824], [2.758, 0.935, 19.369], [6.152, 1.814, 22.894], [9.039, 0.656, 15.449], [8.016, 9.992, 19.762], [4.406, 8.358, 23.271], [10.824, 3.734, 17.996], [9.658, 5.452, 17.617], [2.654, 5.591, 21.503], [7.903, 5.917, 23.315], [7.987, 4.848, 19.758], [7.902, 4.476, 21.79], [2.653, 3.063, 21.309], [5.892, 2.335, 16.466], [6.155, 3.06, 21.307], [4.402, 9.726, 21.795], [4.636, 4.797, 12.282], [9.652, 8.311, 21.309], [9.577, 0.794, 19.281], [0.904, 5.917, 23.318], [6.151, 0.339, 21.506], [7.903, 0.668, 23.316], [9.794, -0.42, 17.735], [10.674, 1.748, 14.61], [1.872, 4.818, 17.422], [9.651, 1.814, 22.891], [4.404, 3.109, 23.265], [4.408, 4.997, 19.691], [2.654, 7.062, 22.895], [2.653, 0.341, 21.505], [0.902, 0.669, 23.318], [4.404, 5.915, 23.316], [10.362, 3.067, 16.146], [2.425, 0.172, 17.576], [6.198, 0.461, 18.21], [0.902, 9.728, 21.794], [4.403, 4.476, 21.789], [6.213, 2.363, 18.4], [10.556, 0.052, 13.321], [4.665, 7.969, 16.597], [3.913, 5.755, 13.886], [10.704, 8.313, 16.146], [4.117, 2.141, 18.512], [7.541, 3.184, 14.706], [6.153, 7.063, 22.891], [2.652, 1.814, 22.893], [0.902, 8.359, 23.269], [6.257, 5.81, 19.199], [6.304, 4.523, 17.684], [11.158, 7.418, 18.916], [9.652, 0.338, 21.503], [6.002, 4.32, 15.644], [6.151, 8.311, 21.306], [9.456, 6.366, 19.442], [7.714, 7.324, 19.137], [6.153, 5.588, 21.501], [4.304, 9.968, 19.709], [7.9, 8.36, 23.266], [0.822, 2.037, 18.988], [7.902, 3.11, 23.267], [5.051, 7.402, 18.577], [0.9, 3.11, 23.264], [0.902, 4.478, 21.791], [9.653, 7.063, 22.894], [9.653, 5.59, 21.504], [11.227, 4.894, 19.72], [6.262, 9.201, 19.046], [10.83, 6.183, 15.702], [1.895, -0.175, 13.425], [8.35, 0.727, 9.563], [4.331, 3.838, 14.815], [6.271, 2.722, 12.353], [2.018, 1.199, 14.903], [3.891, 1.282, 16.068], [8.382, 2.295, 16.26], [8.39, 2.173, 18.433], [4.71, 6.171, 15.878], [8.791, 7.028, 14.873], [2.048, 5.793, 14.743], [10.76, 3.031, 13.103], [2.636, 6.141, 18.977], [8.536, 9.257, 15.971], [6.633, 8.679, 17.036], [3.109, 8.213, 12.051], [4.298, 7.886, 13.735]]}, "run_times": ["melt and quench of 2 cells with the learned potential PET-MAD, 64 runs (162 atoms): 2,129 to 5,358 s each on 4 vCPUs (AMD EPYC, Intel Xeon).", "r²SCAN relaxation, 128 runs (162 atoms): 332 to 5,263 s each on 16 vCPUs (AMD EPYC, Intel Xeon).", "HSE06 single point, 4 runs (162 atoms): 456 to 1,578 s each on 16 vCPUs (AMD EPYC, Intel Xeon)."]}